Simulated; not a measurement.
{"formula": "Ti2CuN", "space_group": "Cmcm", "property": "electric field gradients and quadrupole couplings", "method": {"name": "r²SCAN", "program": "dft", "known_error": "In our tests on 74 crystals, 83 quadrupole couplings of various elements lay typically 10% from the measured ones, and within 25% four times in five, though small ones can be far off."}, "notes": ["The gradients are for atoms at rest. Vzz is the tensor's principal value of largest size. A coupling is the size of eQVzz/h, for the isotope's tabulated quadrupole moment Q (Stone, IAEA, INDC(NDS)-0833, 2021). A site's number counts its element's sites in the structure's order."], "caution": "Some of these results are doubtful; see the notes after them.", "values": {"sites": {"Ti1": {"Vzz_1e21_V_per_m2": 3.71, "asymmetry": 0.66, "isotope": "49Ti", "quadrupole_coupling_size_MHz": 22.2, "highest_NQR_line_MHz": 4.53}, "Ti2": {"Vzz_1e21_V_per_m2": -1.42, "asymmetry": 0.34, "isotope": "49Ti", "quadrupole_coupling_size_MHz": 8.5, "highest_NQR_line_MHz": 1.8}, "Cu": {"Vzz_1e21_V_per_m2": 3.68, "asymmetry": 0.29, "Vzz_axis": "along a", "isotope": "63Cu", "quadrupole_coupling_size_MHz": 19.6, "highest_NQR_line_MHz": 9.93}, "N": {"Vzz_1e21_V_per_m2": 0.07, "asymmetry": 0.16, "isotope": "14N", "quadrupole_coupling_size_MHz": 0.034, "highest_NQR_line_MHz": 0.027}}}, "structure": {"cell": {"a": 2.963, "b": 15.601, "c": 4.159}, "sites": [["Ti", "4c", 0, 0.104, 0.25], ["Ti", "4c", 0, 0.2886, 0.25], ["Cu", "4c", 0, 0.4586, 0.25], ["N", "4c", 0, 0.6967, 0.25]], "relaxed_in": "r²SCAN", "starting_structure": "a calculated one from the Alexandria database"}, "ground_state": {"method": "r²SCAN", "program": "dft", "energy_above_hull_meV_per_atom": 5, "magnetic_order": "none"}, "notes_on_the_results": {"notes": ["By Löwdin's projections, Cu's d orbitals hold 9.67 electrons, and dxy + dx²−y² − (dxz + dyz)/2 − dz² is −0.04, with z along the axis of Vzz. These counts move charge from anions to cations, so they compare only between sites with like neighbours, and to about 0.03 electron. A positive imbalance makes Vzz more positive, but uneven p orbitals, which aren't counted, often outweigh it.", "At Ti1, Ti2 and N, a coarser mesh of k-points may change the gradient by up to a quarter, or by 0.04 × 10²¹ V/m² where it is small."]}, "run_times": {"this_property": ["r²SCAN single point with electric field gradients, 2 runs (8 atoms): 15 s (1,980 k-points) and 22 s (4,160 k-points) on 16 vCPUs (AMD EPYC).", "r²SCAN single point (8 atoms, 960 k-points): 34 s on 4 vCPUs (AMD EPYC).", "Together these used 12 vCPU-minutes."]}}